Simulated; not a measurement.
{"property": "XPS core-level shifts at a defect", "host": "α-Al₂O₃", "formula": "Al2O3", "space_group": "R-3c", "defect": "an interstitial Co", "symbol": "Co_i(+3)", "charge": 3, "series": ["Core-level shifts of Co in α-Al₂O₃", "Core-level shifts of the host's atoms around an interstitial guest in α-Al₂O₃"], "method": "Every value is calculated by DFT, and not measured, in the plane-wave PAW program VASP 6.6.1. The cell has 190 sites, on a lattice from r²SCAN in our DFT code, with one mean-value k-point, a cutoff of 410 eV and the PAW files Al_GW, Co and O. The start is the lowest state of this charge in an earlier search of many sites, shapes and spins, in r²SCAN and HSE06. Its relaxation is in the meta-GGA r²SCAN, as a closed shell. That state's bonds, charges and core levels are used to choose at most three atoms, within 5.5 Å of the defect. On that structure, r²SCAN, the screened hybrid HSE06 and the GGA PBEsol give each one's binding energy as the difference of two total energies (ΔSCF), without and with a whole core hole. Its electron leaves the cell, the valence electrons relax, and the atoms and the other core electrons are held. The hole has no spin, and there is no spin–orbit coupling. Such an energy holds a constant of the PAW file, so only its shift is given, from a reference in the same supercell. Our own code aligns each cell with the perfect one by its far atoms' core levels, and takes out the potential of a charged defect's images, as Kumagai and Oba's point charges (Phys. Rev. B 89, 195205) in the crystal's calculated static permittivity. Bader charges are from critic2, with the smooth valence density summed in the whole density's basins, so they can differ from all-electron ones. The warm-ups start from neutral atoms' density, which in a charged cell draws a harmless warning from VASP's mixer (BRMIX).", "definitions": "A positive shift is to a higher binding energy. It's that between two peaks of one sample, with one Fermi level, in the limit of few defects. A defect that moves the Fermi level also moves all the peaks together, which isn't counted. A charged defect's own potential is counted, with no screening by free carriers or by a nearby defect of the other sign. The initial-state part is from the Kohn–Sham core level in the ground state, and the screening part is the rest, which is negative where the electrons screen the hole better than at the reference. The final state is the one that an SCF with a closed shell reached, and there are no satellites, widths or intensities. Few atoms lie beside a dilute defect, so a shift doesn't show that its peak could be seen. A small v is a vacancy.", "lab_check": "This method missed its lab check, whose mark was a mean miss of 25%. On 36 shifts of a host's atom with one or two known bonds changed, r²SCAN's mean miss was 0.63 eV, or 56% of the measured shifts' mean size (59% in HSE06 and 52% in PBEsol). Of the 34 that were measured at 0.3 eV or more, it gave 33 the right sign and 1 almost no shift, but it gave the smaller shift of Si–H in silicon the wrong sign. All are lines of O, C, Si, Ge or As, so no metal's line was checked, and none was measured at a lone defect in a bulk crystal. They are of the same bond at a surface, at an interface or in a film, where its strain, screening and charge differ. Our shift was too large in 13 of the 14 where our defect was charged (mostly O–H), and too small in 15 of the 22 where it was neutral. On 6 shifts between two forms of a guest, mostly in heavily doped or implanted samples, r²SCAN's mean miss was 2.55 eV (89%), with every sign right. Most of that miss is from two shifts in SiO₂ between forms of opposite charge, which it made about 2.5 times too large.", "known_error": "In our tests in r²SCAN, a cell about twice as large moved 35 shifts at 16 charged defects by a mean 0.02 eV (1.5% of their mean size) and at most 0.08, and 12 shifts at 6 neutral ones by a mean 0.04 eV (6%) and at most 0.15, at a deep defect in silicon. A cutoff of 600 eV with harder PAW files for the light elements moved 20 shifts by a mean 0.01 eV (0.7%). Like atoms' core levels in the perfect cells differ by up to 0.04 eV, and mostly by under 0.01, so a shift of under 0.1 eV means little. Searching 47 defects again, with three times the random moves, found a state that was over 0.1 eV lower at 5 of their 154 stable charges (3%), all in oxides.", "notes": ["In our tests on a few gas molecules, the frozen core of this PAW file for Al put two Al 2p shifts a mean 0.15 eV (12%) off all-electron ΔSCF's in PySCF."], "lines": [{"line": "Co 2p", "atom": "Co1", "which": "the defect's own Co", "neighbours_in_r²SCAN": "6 O at 1.88 Å and 2 Al at 2.26 Å", "Bader_charge_in_r²SCAN_e": 1.2, "against": "the line of Co_Al(0) in the same crystal", "note": "With the hole the lowest empty level lies only 0.19 eV in PBEsol above the highest filled one, at this k-point. So some charge may have fallen towards that hole, or another final state may lie close by, and this shift is less sure.", "shift_eV": {"r²SCAN": 1.7, "HSE06": 1.7, "PBEsol": 1.74}, "agreement_between_methods": "The three methods agree on the sign. They span 0.04 eV, or 2% of their mean size.", "parts_in_r²SCAN_eV": {"initial_state": 1.86, "screening": -0.16}, "alignment_and_images_included_in_r²SCAN_eV": 1.11, "reference_sites_in_r²SCAN": [{"neighbours": "6 O at 1.92 to 1.93 Å", "Bader_charge_e": 1.39}]}, {"line": "O 1s", "atom": "O2", "which": "the O whose bonds the defect changes most, or one of several such, which is on or near a site of its own, 1.9 Å from the nearest part of the defect", "neighbours_in_r²SCAN": "1 Co at 1.88 Å and 4 Al at 1.90 to 2.15 Å", "Bader_charge_in_r²SCAN_e": -1.49, "against": "the line of O in the perfect crystal", "shift_eV": {"r²SCAN": 1.9, "HSE06": 1.97, "PBEsol": 1.85}, "agreement_between_methods": "The three methods agree on the sign. They span 0.12 eV, or 6% of their mean size.", "parts_in_r²SCAN_eV": {"initial_state": 2.49, "screening": -0.59}, "alignment_and_images_included_in_r²SCAN_eV": 1.09, "reference_sites_in_r²SCAN": [{"neighbours": "4 Al at 1.86 to 1.97 Å", "Bader_charge_e": -1.67}]}, {"line": "Al 2p", "atom": "Al9", "which": "the Al whose bonds the defect changes most, or one of several such, which is on or near a site of its own, 2.3 Å from the nearest part of the defect", "neighbours_in_r²SCAN": "6 O at 1.81 to 1.97 Å and 1 Co at 2.26 Å", "Bader_charge_in_r²SCAN_e": 2.5, "against": "the line of Al in the perfect crystal", "shift_eV": {"r²SCAN": 1.34, "HSE06": 1.37, "PBEsol": 1.26}, "agreement_between_methods": "The three methods agree on the sign. They span 0.11 eV, or 8% of their mean size.", "parts_in_r²SCAN_eV": {"initial_state": 1.46, "screening": -0.12}, "alignment_and_images_included_in_r²SCAN_eV": 1.08, "reference_sites_in_r²SCAN": [{"neighbours": "6 O at 1.86 to 1.97 Å", "Bader_charge_e": 2.51}]}], "structure_in_r²SCAN": {"shape": "One Co lies between the sites, with 6 O at 1.88 Å and 2 Al at 2.26 Å.", "largest_force_eV_per_Å": 0.02, "triplet_above_the_closed_shell_at_this_structure_and_k_point_eV": 1.37, "nearest_and_most_shifted_atoms": {"columns": "atom, x, y and z (Å from the defect's middle), Bader charge (e), and initial-state shift (eV; Al 2p, Co 2p and O 1s) from its own site in the perfect crystal, or for one of the defect's own atoms from its reference", "rows": ["Co1 0.000 0.000 0.000 +1.20 +1.86", "O2 1.558 0.033 1.055 -1.49 +2.49", "O3 0.808 -1.332 -1.055 -1.49 +2.49", "O4 0.750 1.366 -1.055 -1.49 +2.49", "O5 -0.750 -1.366 1.055 -1.49 +2.49", "O6 -0.808 1.333 1.056 -1.49 +2.49", "O7 -1.558 -0.034 -1.055 -1.49 +2.49", "Al8 0.000 0.000 -2.262 +2.50 +1.45", "Al9 0.000 0.000 2.262 +2.50 +1.46", "Al10 2.442 -1.442 0.246 +2.51 +1.27", "Al11 2.470 1.393 -0.245 +2.51 +1.27", "Al12 -0.029 -2.836 -0.245 +2.51 +1.27", "Al13 0.028 2.836 0.246 +2.51 +1.27", "Al14 -2.442 1.443 -0.246 +2.51 +1.27", "Al15 -2.471 -1.393 0.246 +2.51 +1.27", "O16 3.087 -0.134 -1.082 -1.67 +1.19"]}, "references": {"Co_Al(0)": "One Co lies on a 6-fold site of Al, with 6 O at 1.92 to 1.93 Å."}, "primitive_cell_Å": ["-4.7596 0.0000 0.0000", "2.3798 -4.1219 0.0000", "-2.3798 1.3740 4.3321"], "supercell_matrix": [[-2, -3, -1], [0, 2, -1], [3, 0, -1]], "nearest_image_Å": 12.7}, "run_times": ["r²SCAN relaxation in VASP, with core levels and a triplet's single point, 2 runs (190 to 191 atoms): 774 to 830 s each on 16 vCPUs (AMD EPYC, Intel Xeon).", "r²SCAN relaxation of the perfect cell in VASP, with core levels and Bader charges (190 atoms): 284 s on 16 vCPUs (AMD EPYC).", "r²SCAN single point in VASP, and its Bader charges in critic2, 3 runs (190 to 191 atoms): 226 to 341 s each on 16 vCPUs (AMD EPYC, Intel Xeon).", "r²SCAN single points without a core hole and with each, in VASP, from a semilocal warm-up, 4 runs (190 to 191 atoms): 305 to 1,505 s each on 16 vCPUs (AMD EPYC, Intel Xeon).", "HSE06 single point without a core hole, in VASP, from a semilocal warm-up, 3 runs (190 to 191 atoms): 867 to 1,074 s each on 16 vCPUs (AMD EPYC, Intel Xeon).", "HSE06 single point with a core hole, in VASP, from a semilocal warm-up, 6 runs (190 to 191 atoms): 1,090 to 3,154 s each on 16 vCPUs (AMD EPYC, Intel Xeon).", "PBEsol single points without a core hole and with each, in VASP, from a semilocal warm-up, 4 runs (190 to 191 atoms): 177 to 1,204 s each on 16 vCPUs (AMD EPYC, Intel Xeon).", "PBEsol single point without a core hole, in VASP, from a semilocal warm-up (190 atoms): 63 s on 16 vCPUs (Intel Xeon)."]}